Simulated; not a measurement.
{"material": "GaN with Zn on 16.7% of the cation sites and Hf on 16.7% of the cation sites, as a (0001) film at 0% biaxial strain", "wanted": "its permittivity, stiffness and piezoelectric constants", "series": ["GaN with 8 X on cation sites and 8 Hf on cation sites, in a cell of 48 formula units, as a film at 0% strain: the element X changes", "GaN with 8 Zn on cation sites and 8 X on cation sites, in a cell of 48 formula units, as a film at 0% strain: the element X changes", "GaN with n Zn on cation sites and n Hf on cation sites, in a cell of 48 formula units, as a film at 0% strain: the number n changes", "GaN with 8 Zn on cation sites and 8 Hf on cation sites, in a cell of 48 formula units, as a film: the strain changes"], "method": "Plane-wave PAW DFT in our DFT code, at 0 K, in a neutral periodic cell of 48 formula units, Ga32Zn8Hf8N48, with a smooth cutoff centred at 570 eV (510 in HSE06). Structures were searched with the learned potential PET-MAD, and relaxed on the forces of r²SCAN+rVV10. The cations are in one fixed quasi-random arrangement. The film is a bulk cell with no surfaces, whose plane is held at this strain from the same composition's stress-free wurtzite phase (positive is tensile). Its height is free. Values in r²SCAN, PBEsol and LDA are each relaxed again in that functional, on its own lattice. Gaps are between the last filled and the first empty level on four k-points that include Γ, after a search for lower electronic states, and HSE06's are on the r²SCAN+rVV10 structures. Optical permittivities and Born charges are by perturbation theory, on k-points that our DFT code refines. The ions' harmonic response, the stiffness and the Berry phases are by finite differences on a shifted 2×2×2 k-mesh.", "definitions": "Permittivities are relative and at fixed strain, stiffnesses are at fixed field, and piezoelectric constants are the proper ones. All are those of one domain, with no part from moving walls, hopping defects or a change of phase. Axis 3 is c, from a cation to the anion that it bonds along c, and the tensors are averaged about it. d33f = e33/C33 and e31f = e31 − e33·C13/C33 are a clamped film's, kt² = e33²/(e33² + ε₀·ε33·C33), and the sound speed is the longitudinal one at open circuit. Stiffnesses are the slopes of the stress in the strained state, and C13 is that of σ3. The effective polar frequency is that at which one vibration with all the Born charges' strength would give the ions' part of the permittivity. The shifts are means along axis 3, for a field or a strain along it, and linearity is tested only there. Coordinations are Hoppe's effective ones.", "known_errors": ["Mean errors of r²SCAN+rVV10 against measurements at room temperature, with marks that were set beforehand: undoped wurtzites' stiffness, 5% on 15 values (mark 10%); undoped wurtzites' piezoelectric constants, 17% on 6 values (mark 20%); undoped wurtzites' static permittivity, 8% on 5 values (mark 15%); d33 in wurtzite alloys other than AlScN, 57% on 4 values (mark 30%), which misses; their gain in d33, 37% on 6 changes with doping (mark 50%); wurtzites' optical permittivity, 12% on 11 values (mark 10%) and 37% on 5 changes with doping (mark 50%), which misses.", "For GaN alone, the sizes were off by these amounts: static permittivity +0 to +1% (2 values); stiffness −2 to +5% (5 values); optical permittivity +1% (1 value).", "Most alloys' measured values are films' or resonators', and laboratories differ by up to about half, so that error may not all be the method's. Strained films, GaN's piezoelectric constants and hosts other than AlN, GaN and ZnO weren't checked against measurements.", "Against denser k-meshes, in three alloys, the semilocal permittivities, stiffnesses and e33 moved by 0.2% at most, and the shears' e by under 2%.", "In 8 polar cells VASP, along our DFT code's patterns of shifts, differed on average by 12.6% in the ions' part of ε33, 1.2% in e33 and 0.3% in C33.", "In 12 nitride alloys, the standard deviation between two or three quasi-random arrangements was 0 to 8% in e33, 1 to 12% in d33f and 0 to 5% in ε33."], "phases": {"wurtzite": {"static_permittivity_33": {"r²SCAN+rVV10": 13.39, "r²SCAN": 13.39, "PBEsol": 14.25, "LDA": 13.89}, "static_permittivity_11": {"r²SCAN+rVV10": 10.72, "r²SCAN": 10.79, "PBEsol": 11.4, "LDA": 11.03}, "optical_permittivity_33": {"r²SCAN+rVV10": 6.1, "r²SCAN": 6.08, "PBEsol": 6.73, "LDA": 6.58}, "optical_permittivity_11": {"r²SCAN+rVV10": 5.91, "r²SCAN": 5.89, "PBEsol": 6.49, "LDA": 6.36}, "e33_C_per_m2": {"r²SCAN+rVV10": 1.61, "r²SCAN": 1.47, "PBEsol": 1.57, "LDA": 1.73}, "e31_C_per_m2": {"r²SCAN+rVV10": -0.51, "r²SCAN": -0.48, "PBEsol": -0.5, "LDA": -0.54}, "e15_C_per_m2": {"r²SCAN+rVV10": -0.28, "r²SCAN": -0.25, "PBEsol": -0.26, "LDA": -0.29}, "d33f_pm_per_V": {"r²SCAN+rVV10": 5.88, "r²SCAN": 5.36, "PBEsol": 6.08, "LDA": 6.33}, "e31f_C_per_m2": {"r²SCAN+rVV10": -1.2, "r²SCAN": -1.08, "PBEsol": -1.18, "LDA": -1.31}, "thickness_coupling_kt2_percent": {"r²SCAN+rVV10": 7.4, "r²SCAN": 6.2, "PBEsol": 7.0, "LDA": 8.2}, "C33_GPa": {"r²SCAN+rVV10": 274, "r²SCAN": 274, "PBEsol": 259, "LDA": 274}, "C11_GPa": {"r²SCAN+rVV10": 298, "r²SCAN": 296, "PBEsol": 283, "LDA": 301}, "C12_GPa": {"r²SCAN+rVV10": 138, "r²SCAN": 133, "PBEsol": 130, "LDA": 141}, "C13_GPa": {"r²SCAN+rVV10": 117, "r²SCAN": 112, "PBEsol": 112, "LDA": 121}, "C44_GPa": {"r²SCAN+rVV10": 78, "r²SCAN": 78, "PBEsol": 73, "LDA": 76}, "sound_speed_along_c_km_per_s": {"r²SCAN+rVV10": 6.49, "r²SCAN": 6.48, "PBEsol": 6.31, "LDA": 6.44}, "gap_eV": {"r²SCAN+rVV10": 1.68, "r²SCAN": 1.69, "PBEsol": 1.27, "LDA": 1.44, "HSE06": 2.54}, "lattice_constants_A": {"r²SCAN+rVV10": [3.259, 5.213], "r²SCAN": [3.266, 5.228], "PBEsol": [3.261, 5.22], "LDA": [3.23, 5.172]}, "what_explains_them_in_r²SCAN+rVV10": {"c_over_a": 1.6, "mean_u": 0.3814, "least_and_most_buckling_of_a_column_A": [0.47, 0.69], "volume_per_cation_site_A3": 23.97, "density_g_per_cm3": 7.006, "by_element": {"Ga": {"coordination": 3.9, "bond_A": 1.951, "bader_charge_e": 1.65, "born_charge_11_33_e": [2.71, 2.83], "shift_against_N_pm_per_MV_per_cm": 0.28, "shift_against_N_pm_per_percent_of_strain": 0.9}, "Zn": {"coordination": 3.9, "bond_A": 2.034, "bader_charge_e": 1.11, "born_charge_11_33_e": [1.92, 2.04], "shift_against_N_pm_per_MV_per_cm": 0.32, "shift_against_N_pm_per_percent_of_strain": 0.94}, "Hf": {"coordination": 4.0, "bond_A": 2.043, "bader_charge_e": 2.33, "born_charge_11_33_e": [3.58, 4.07], "shift_against_N_pm_per_MV_per_cm": 0.46, "shift_against_N_pm_per_percent_of_strain": 2.55}, "N": {"coordination": 3.9, "bond_A": 1.979, "bader_charge_e": -1.68, "born_charge_11_33_e": [-2.72, -2.9]}}, "mean_stress_in_the_plane_GPa": 0.0, "effective_polar_frequency_11_33_per_cm": [520, 449], "ions'_part_of_the_permittivity_33": {"linear": 7.29, "between fields of ±1 MV/cm": 7.3}, "with_the_ions_clamped": {"e33_C_per_m2": -0.9, "C33_GPa": 407}, "ions'_part_of_e33_C_per_m2": {"linear": 2.51, "between strains of ±0.5%": 2.51}}}}, "changes": {"from": "GaN with Zn on 16.7% of the cation sites and Hf on 16.7% of the cation sites, stress-free", "the wurtzite phase's static permittivity along c": {"r²SCAN+rVV10": 0.0, "r²SCAN": 0.0, "PBEsol": -0.01, "LDA": 0.0, "methods_agree_on_the_sign": "too close to tell"}, "the wurtzite phase's e33, in C/m²": {"r²SCAN+rVV10": 0.0, "r²SCAN": 0.0, "PBEsol": -0.01, "LDA": 0.0, "methods_agree_on_the_sign": "too close to tell"}, "the wurtzite phase's d33 with its plane clamped, in pm/V": {"r²SCAN+rVV10": 0.0, "r²SCAN": 0.01, "PBEsol": -0.01, "LDA": 0.0, "methods_agree_on_the_sign": "too close to tell"}, "the wurtzite phase's thickness coupling kt², in %": {"r²SCAN+rVV10": 0.0, "r²SCAN": 0.0, "PBEsol": -0.1, "LDA": 0.0, "methods_agree_on_the_sign": "too close to tell"}, "the wurtzite phase's C33, in GPa": {"r²SCAN+rVV10": 0, "r²SCAN": 0, "PBEsol": 0, "LDA": 0, "methods_agree_on_the_sign": "too close to tell"}}, "r²SCAN+rVV10_structure_of_the_wurtzite_phase": {"cell_A": [[9.776, 0.0, 0.0], [0.0, 11.288, 0.0], [0.0, 0.0, 10.427]], "fractional_positions": {"Ga": "0.9932 0.0061 0.9979; 0.1669 0.2422 0.0013; 0.0034 0.1631 0.2503; 0.9953 0.0048 0.5022; 0.1649 0.2457 0.5037; 0.0003 0.1688 0.7496; 0.1697 0.4101 0.7483; 0.9979 0.6730 0.2563; 0.1642 0.9289 0.2506; 0.9988 0.4967 0.5113; 0.9906 0.6677 0.7466; 0.1668 0.9321 0.7511; 0.3292 0.1649 0.2541; 0.5016 0.4051 0.2520; 0.5024 0.2423 0.5068; 0.3371 0.4948 0.0000; 0.5060 0.7553 0.9894; 0.5005 0.9274 0.2537; 0.5096 0.7588 0.5077; 0.4973 0.9177 0.7508; 0.8311 0.2402 0.9952; 0.6667 0.1582 0.2539; 0.6669 0.9982 0.5018; 0.8329 0.2443 0.5050; 0.6669 0.1620 0.7450; 0.8271 0.4124 0.7474; 0.6608 0.5007 0.9911; 0.8341 0.9238 0.2522; 0.6703 0.4992 0.5095; 0.8315 0.7554 0.5048; 0.6670 0.6679 0.7522; 0.8330 0.9207 0.7533", "Zn": "0.1682 0.4079 0.2532; 0.3379 0.0003 0.0006; 0.3375 0.0058 0.5016; 0.3331 0.1622 0.7456; 0.5015 0.4132 0.7469; 0.3390 0.6660 0.7552; 0.6670 0.9931 0.9984; 0.8271 0.7600 0.9982", "Hf": "0.9997 0.4963 0.9915; 0.1599 0.7606 0.9835; 0.1688 0.7584 0.5110; 0.4999 0.2442 0.9920; 0.3327 0.6688 0.2317; 0.3360 0.4951 0.4989; 0.8371 0.4099 0.2514; 0.6707 0.6698 0.2451", "N": "0.9978 0.0023 0.1880; 0.1640 0.2433 0.1879; 0.9975 0.1679 0.4379; 0.1578 0.4152 0.4467; 0.9973 0.0048 0.6878; 0.1589 0.2510 0.6877; 0.9989 0.1712 0.9380; 0.1753 0.4113 0.9388; 0.9989 0.5097 0.1887; 0.1553 0.7583 0.1872; 0.9980 0.6642 0.4460; 0.1546 0.9212 0.4364; 0.9975 0.4988 0.6995; 0.1582 0.7559 0.7071; 0.9929 0.6642 0.9330; 0.1583 0.9314 0.9366; 0.3329 0.0005 0.1983; 0.5025 0.2437 0.1932; 0.3329 0.1775 0.4385; 0.5141 0.4113 0.4387; 0.3335 0.9916 0.6894; 0.5074 0.2454 0.6892; 0.3261 0.1681 0.9411; 0.4991 0.4201 0.9443; 0.3424 0.4926 0.1935; 0.5038 0.7606 0.1852; 0.3401 0.6719 0.4331; 0.5079 0.9142 0.4380; 0.3258 0.4989 0.6893; 0.5061 0.7500 0.6901; 0.3360 0.6638 0.9643; 0.4991 0.9115 0.9345; 0.6678 0.9989 0.1951; 0.8331 0.2403 0.1863; 0.6695 0.1646 0.4405; 0.8349 0.4153 0.4473; 0.6677 0.9975 0.6874; 0.8333 0.2492 0.6898; 0.6737 0.1640 0.9313; 0.8233 0.4099 0.9410; 0.6646 0.4938 0.1867; 0.8410 0.7573 0.1976; 0.6698 0.6651 0.4420; 0.8344 0.9174 0.4411; 0.6733 0.5048 0.6917; 0.8312 0.7530 0.6899; 0.6642 0.6632 0.9421; 0.8406 0.9214 0.9353"}}, "run_times": ["one phase's search with PET-MAD, and its r²SCAN+rVV10 relaxations in our DFT code, 2 runs (96 atoms): 122 to 234 s each on 8 vCPUs (AMD EPYC).", "one phase's r²SCAN+rVV10 relaxations in our DFT code as a clamped film, with starts and steps from PET-MAD (96 atoms): 103 s on 8 vCPUs (AMD EPYC).", "r²SCAN+rVV10 relaxations and responses to fields and strains, for 1 phase, in our DFT code (96 atoms): 144 s on one H100.", "the phases relaxed again in r²SCAN, in our DFT code, with steps from PET-MAD (96 atoms): 162 s on 8 vCPUs (Intel Xeon).", "r²SCAN relaxations and responses to fields and strains, for 1 phase, in our DFT code (96 atoms): 100 s on one H100.", "the phases relaxed again in PBEsol, in our DFT code, with steps from PET-MAD (96 atoms): 94 s on 8 vCPUs (Intel Xeon).", "PBEsol relaxations and responses to fields and strains, for 1 phase, in our DFT code (96 atoms): 87 s on one H100.", "the phases relaxed again in LDA, in our DFT code, with steps from PET-MAD (96 atoms): 260 s on 8 vCPUs (Intel Xeon).", "LDA relaxations and responses to fields and strains, for 1 phase, in our DFT code (96 atoms): 79 s on one H100.", "HSE06 single points in our DFT code, with a search for lower electronic states (96 atoms): 14 s on one H100."]}